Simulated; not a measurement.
{"formula": "BaTeSe", "space_group": "Cc", "property": "lattice thermal conductivity", "of": {"temperature_K": 600}, "method": {"name": "the phonons' Boltzmann equation with three-phonon, four-phonon and isotope scattering, and wave-like tunnelling between branches, on forces from r²SCAN+rVV10", "program": "The DFT code, phono3py 4.13 and FourPhonon 1.3, with our own scripts for the force constants", "known_error": "In our tests near 300 K, some in PBEsol, crystals that were too anharmonic for this method or had imaginary modes came out at 0.3 to 4 times the measured value."}, "notes": ["Te and Se are ordered here on sites with like surroundings, over which a real sample may mix them at random. The conductivity is the ordered model's. Scattering by disorder is left out, so the disordered alloy's may be several times lower, above all where it mixes unlike masses.", "Wavevectors q are in the reciprocal axes of the conventional cell.", "The values leave out spin–orbit coupling.", "The remaining notes are on the crystal's structure and ground state.", "Without spin–orbit coupling, a narrow gap in r²SCAN+rVV10 of a compound of Sb, Te, Hg or Tl can be too wide as well as too narrow."], "caution": "Some of these results are doubtful; see the notes after them.", "structure": {"cell": {"a": 5.11, "b": 10.216, "c": 8.852, "beta": 106.94}, "sites": [["Ba", "4a", 0, 0.1399, 0], ["Te", "4a", 0.1367, 0.3947, 0.778], ["Se", "4a", 0.3476, 0.1114, 0.7196]], "relaxed_in": "r²SCAN+rVV10", "starting_structure": "a calculated one from the Alexandria database"}, "values": {"conductivity_W_per_m_K": null}, "ground_state": {"method": "r²SCAN+rVV10", "program": "dft", "energy_above_hull_meV_per_atom": 100, "magnetic_order": "none"}, "notes_on_the_results": {"notes": ["The conductivity isn't settled, since in displacements as large as thermal motion's at 600 K the cubic forces are 37.2% of the harmonic ones, and we trust force constants of the lattice at rest only up to 30%. The fitted force constants give no imaginary phonon.", "Its phonons' widths are on average 13.0% of their frequencies, where we trust this perturbation theory only up to 8%. The solution itself came to 0.41 W/(m K), as a mean over directions. That and the figures below may be far off, and count as no values. In our tests, crystals that were too anharmonic mostly came out at 0.4 to 0.9 times their measured conductivities, but CuI at 4 times. The force constants were fitted to the forces in 244 randomly displaced supercells, with Born charges found by perturbation theory with r²SCAN.", "By direction, the solution came to 0.38 W/(m K) along a, 0.42 along b and 0.44 along c, and its principal values are 0.35, 0.42 and 0.45. The lowest lies 15° from the normal to b and c.", "The heat capacity is 1.12 MJ/(m³ K). In displacements as large as classical thermal motion's, the cubic forces are 37% of the harmonic ones. The strongest bonds set that figure, which says little of a loosely held atom. Over all the modes, most of which carry little heat, the phonons' widths are on average 13.0% of their frequencies. Four-phonon collisions make 21% of the scattering of those that carry the heat.", "Half of the heat is carried by phonons below 25 cm⁻¹, and nine tenths below 72, in a spectrum that reaches 207 and whose widest gap runs from 138 to 180. Half is carried by free paths of over 5.9 nm, in modes that hold 1.0% of the heat capacity. Half is carried by phonons that are faster than 1.4 km/s, and half by those that live longer than 3.4 ps. These medians follow whichever modes still carry the heat, so more scattering can raise them.", "By frequency, in steps of 20 cm⁻¹ from zero, the shares of the heat are 38, 37, 11, 6, 3 and 3%, with 3% above 120. By branch, counted from the lowest at each wavevector, the first 6 carry 24, 24, 28, 3, 6 and 4%, and the other 12 together 10%.", "These are the 8 modes with the largest shares of the heat on this mesh of 1,890 wavevectors, each with its number of equivalent wavevectors, its frequency, speed and lifetime, and their joint share: branch 3 at q = (0, 0, 1/9), ×2, 13 cm⁻¹, 2.9 km/s, 31 ps, 3.2%; branch 3 at q = (0, 1/7, 1/9), ×4, 19 cm⁻¹, 3.1 km/s, 11 ps, 2.4%; branch 3 at q = (1/15, 1/7, −1/15), ×4, 20 cm⁻¹, 3.1 km/s, 10 ps, 2.4%; branch 3 at q = (0, 1/7, 0), ×2, 16 cm⁻¹, 3.5 km/s, 13 ps, 2.3%; branch 3 at q = (1/15, 0, −1/15), ×2, 14 cm⁻¹, 3.1 km/s, 17 ps, 2.1%; branch 2 at q = (1/15, 0, 2/45), ×2, 7 cm⁻¹, 1.6 km/s, 53 ps, 1.7%; branch 3 at q = (1/15, 1/7, 2/45), ×4, 20 cm⁻¹, 2.9 km/s, 7.3 ps, 1.4%; branch 2 at q = (0, 1/7, 1/9), ×4, 11 cm⁻¹, 1.7 km/s, 18 ps, 1.2%. The modes nearest Γ also stand for the longer waves that the mesh misses, so their shares, and those of the lowest frequencies, depend on the mesh. The four-phonon rates are sampled at random, so the lifetime and share of a mode that is scattered mostly that way can be far off.", "It would be 19% higher without four-phonon scattering, the same with one isotope of each element, and 1% lower by relaxation times, which treat every collision as resisting the flow. Tunnelling between modes gives 33% of it, or 0.14 W/(m K), which is left out of the shares of the heat above. Our own correction for the longest sound waves, which phono3py's mesh samples poorly, gives 8% of the conductivity. In grains of 100 nm, whose walls scatter every phonon, it is 0.37 W/(m K), or 90% as much. That includes 0.14 W/(m K) of tunnelling, which was calculated again with the walls' scattering added to the modes' widths. Of the heat in those grains, tunnelling aside, half is carried below 27 cm⁻¹ and nine tenths below 77, and the lowest three branches carry 73%. With tunnelling, the conductivity within such a grain is 0.34 W/(m K) along a, 0.39 along b and 0.40 along c. Tunnelling isn't calculated again for the mean values without four-phonon scattering and with one isotope of each element, but is held at 0.14 W/(m K).", "By the fitted force constants, the lowest optical mode at Γ is 39 cm⁻¹, moving the atoms mostly along b, with 52% of its kinetic energy on Te, 25% on Ba and 23% on Se; and the lowest mode of the waves that double the cell, at q = (0, 0, 1/2), is 21 cm⁻¹, with 41% of its kinetic energy on Ba, 41% on Te and 18% on Se. Under 40 cm⁻¹ the fit can be off by tens of cm⁻¹, and can hide a weak instability. A mode can be low because its atoms are heavy, so these shares needn't show which atom is held most loosely.", "At 600 K its phonons are strongly damped. Heat then also shifts their frequencies, which is left out, and can change the value by a third or more.", "A separate calculation of its harmonic spectrum, by frozen waves, found no imaginary mode at its own wavevectors."]}, "run_times": {"this_property": ["Drawing of randomly displaced supercells: 1 s on 4 vCPUs (AMD EPYC).", "r²SCAN+rVV10 single point, 246 runs: from 4 s (18 atoms, 16 k-points) to 64 s (30 atoms, 20 k-points) on 16 vCPUs, summing to 1.7 h.", "r²SCAN+rVV10 single point, 2 runs (18 atoms, 2×2×2 k-mesh): 18 to 29 s each on 4 vCPUs (Intel Xeon).", "r²SCAN DFPT permittivity and Born charges with their ground state (6 atoms, 96 k-points, 1,372-point k-mesh for the density and further k-points of its own for the field's response): 2.4 min on 16 vCPUs (Intel Xeon).", "phono3py and FourPhonon, phonon Boltzmann transport with three-phonon scattering and randomly sampled four-phonon processes, after a fit of force constants to given forces (6 atoms, 1,890 three-phonon q-points): 6.3 min on 16 vCPUs (AMD EPYC).", "Together these used 29 vCPU-hours."]}}